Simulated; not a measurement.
{"fragment": "CH3C(CH)CH2", "formula": "C4H6", "face": "ε-TaN(10-11)", "about": "Part of a network of reactions for the thermal atomic layer deposition of TaN on itself. The slab was cut from the crystal at rev-vdW-DF2's lattice (a = 5.210, c = 2.913 Å), and is 9.2 Å thick, with its lowest 58% of atoms held and N outermost. In rev-vdW-DF2 it had the lowest surface energy of 12 endings with the film's own formula, of 4 low-index faces that aren't polar, each in its smallest cell. In rev-vdW-DF2's tests of this slab with Cl, CO and an adatom, a finer k-mesh than the energies' moved an energy of adsorption by up to 0.02 eV (0.7%), a wider cell (where the site was the same) by 0.006 eV (0.3%), and more held layers by 0.03 eV (1.1%), where the percentages are of those energies' mean size. Vibrations are taken on a rigid slab, so by the reduced mass the stretch of a bond to one of its N, other than H's, can be a quarter or more too low. The film is taken to be this form of the crystal, though it may grow in another, or be amorphous.", "method": "Plane-wave PAW DFT. rev-vdW-DF2 made the structures and vibrations, from starts that learned potentials proposed, and r²SCAN+rVV10, optB88-vdW and RPBE are single points on those structures. optB88-vdW is close kin to rev-vdW-DF2, so their agreement shows little, and RPBE has no dispersion, so it binds large fragments too weakly. A star marks what is adsorbed. Each fragment is alone in its cell on a clean face, where a film that grows is crowded and rough. Energies are electronic, with no zero-point energy unless they say so. The slab is Ta48N48, with its lowest 56 atoms held, in a cell of 1.12 nm² by 25 Å, with a dipole correction. Its k-mesh is 2×2 shifted for structures and 3×3 shifted for energies, which are extrapolated from a Gaussian smearing of 0.2 eV. Each energy had a search for lower electronic states. rev-vdW-DF2's also tested for a magnet, and the other methods have spin only where it found one. Free molecules and solids were relaxed in rev-vdW-DF2 too, in cells and meshes of their own, and each method has one cutoff for them and the slab. Atoms count as bonded within 1.22 times the sum of their covalent radii plus 0.1 Å, and hollows of different stacking aren't told apart. Wavenumbers are with the slab held still, so by the reduced mass the stretch of a bond to one of its atoms is too low, by up to about half where that atom is much the lighter.", "search": "The learned potential PET-MAD relaxed 112 starts, which were made by docking it at random sites. It then tried 64 changes to the lowest. Another learned potential relaxed 144 more starts. DFT relaxed 5 of the proposed structures.", "known_errors": ["Against 9 binding energies of H, O and small molecules on Ru, Rh and Ir, derived from measurements, the mean absolute error was 0.33 eV (29% of the mean size) in rev-vdW-DF2, 0.49 (43%) in r²SCAN+rVV10, 0.33 (29%) in optB88-vdW and 0.29 (25%) in RPBE. In rev-vdW-DF2, all of them were too strong. RPBE's error is mostly that of NH₃ and two alkanes, which it binds too weakly or not at all. In rev-vdW-DF2, 7 differences between them of over 0.2 eV (0.61 on average) were 25% off, and 100% had the right sign. So rev-vdW-DF2 missed our pass mark (0.2 eV and 25%, with differences under 50% off and 85% right in sign). Trends between faces are barely tested. No measured case had a halogen, a precursor or a large ligand, or was on Mo or a compound.", "A random 75 early fragments were searched again, about three times as hard and from another seed. In rev-vdW-DF2 that found a state over 0.1 eV lower (3% of a mean formation energy) in 6 of them, by at most 0.8 eV. The larger ones among them had had about 50 to 65 starts on PET-MAD, where later ones have 112."], "first_starts_that_became_something_else_on_PET-MAD": {"cyclo[C(CH3)CCH2]* + H*": 1, "cyclo[C(CH3)CH2CH]*": 1}, "formation_energy_eV": {"reaction": "4 CH4(g) → CH3C(CH)CH2* + 5 H2(g)", "rev-vdW-DF2": 1.97, "r²SCAN+rVV10": 2.1, "optB88-vdW": 1.94, "RPBE": 3.59, "range": "1.65 eV, 69% of their mean size (0.16 eV without RPBE)", "signs": "agree"}, "in_rev-vdW-DF2": {"bonded": "C to 3 Ta; H to 1 Ta; C to 2 Ta; C to 1 Ta", "bonds_to_the_slab_Å": {"C1–Ta(s)": [2.19, 2.44, 2.46], "H2–Ta(s)": [2.22], "C3–Ta(s)": [2.44, 2.54], "C4–Ta(s)": [2.15]}, "own_bonds_Å": {"C1–H2": 1.14, "C1–C3": 1.49, "C3–C4": 1.51, "C3–C7": 1.53}, "bader_charge_e": -1.38, "bader_charges_e": {"C1": -0.72, "C3": -0.3, "C4": -0.39, "C7": 0.02}, "work_function_eV": {"clean": 4.28, "with_it": 4.26}, "d_band_centre_of_the_bonded_atoms_when_clean_eV": 0.9, "largest_move_of_a_slab_atom_Å": 0.16, "wavenumbers_cm-1": "136 170 191 217 311 317 419 475 517 561 589 725 784 874 951 991 1006 1072 1169 1184 1345 1379 1427 1444 2547 2912 2967 2980 3038 3048", "poses_and_their_eV_above_it_on_the_structures_mesh": [["C to 3 Ta; H to 1 Ta; C to 2 Ta; C to 1 Ta", 0.0], ["C to 2 Ta (×2); C to 1 Ta; H to 1 Ta", 0.01], ["C to 2 Ta (×2); C to 1 Ta (×2); H to 1 Ta", 0.4], ["C to 2 Ta (×2); C to 1 Ta", 0.43], ["C to 3 Ta; H to 1 Ta; C to 1 Ta (×2)", 0.52]], "structure_Å": "C1 0.00 0.00 0.52; H2 0.02 -0.90 1.23; C3 0.78 1.13 1.09; C4 -0.07 2.31 1.49; H5 -1.12 2.08 1.68; H6 0.37 2.93 2.28; C7 1.93 0.89 2.07; H8 1.50 0.54 3.03; H9 2.46 1.83 2.28; H10 2.66 0.14 1.74; Ta(s) 1.73 0.40 -1.15; Ta(s) -1.70 0.33 -0.82; Ta(s) 0.51 -2.16 -0.54; Ta(s) 0.51 2.98 -0.47"}, "run_times": ["a search for a fragment's poses with the learned potential PET-MAD (106 atoms): 550 s on 16 vCPUs (AMD EPYC).", "relaxations with a learned potential, and not DFT (106 atoms): 13 s on one shared H100.", "rev-vdW-DF2 relaxation of a slab, 6 runs (96 to 106 atoms): 72 to 656 s each on 16 vCPUs (AMD EPYC, Intel Xeon).", "rev-vdW-DF2 single point on a slab, with a search for lower electronic states, 4 runs (96 to 106 atoms): 51 to 1,028 s each on 16 vCPUs (AMD EPYC, Intel Xeon).", "r²SCAN+rVV10 single point on a slab, with a search for lower electronic states, 2 runs (96 to 106 atoms): 319 to 514 s each on 16 vCPUs (AMD EPYC, Intel Xeon).", "optB88-vdW single point on a slab, with a search for lower electronic states, 2 runs (96 to 106 atoms): 78 to 116 s each on 16 vCPUs (AMD EPYC).", "RPBE single point on a slab, with a search for lower electronic states, 2 runs (96 to 106 atoms): 153 to 189 s each on 16 vCPUs (AMD EPYC, Intel Xeon).", "rev-vdW-DF2 force constants of an adsorbate by finite differences in the DFT code, 2 runs (106 atoms): 680 to 820 s each on 16 vCPUs (AMD EPYC)."]}